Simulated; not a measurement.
{"material": "amorphous SiO₂/largely crystalline HfO₂ with an oxide layer of 75% B and 25% Ba", "family": "dipole layers between amorphous silica and largely crystalline hafnia", "design": {"dopant": "B", "codopant": "Ba", "share": 25}, "added_cations_1e14_per_cm2": {"B": 5.44, "Ba": 1.81}, "method": "Learned potentials made this structure. NEP89 quenched the two films, and PET-MAD relaxed them, and then, with every mass set to 25 u, melted the middle of the stack at 5000 K, held it at 3200 K for 4.5 ps, cooled it to 1400 K in 9 ps and then to 100 K, and relaxed it. r²SCAN at 500 eV (PAW, Γ point, dipole correction) then relaxed it for up to 12 steps, towards 0.12 eV/Å. Atoms tagged 0 stayed where the potentials put them, and those tagged 2 moved as one body. The undoped stacks' and crystalline oxides' values were calculated beforehand in the DFT code, with the same PAW files. A threshold shift is the vacuum step of a blank, which is the same stack with a layer of HfO₂, less this stack's.", "check_against_measurements": "This method missed its check: for six elements, differences between mean shifts were 0.32 V off, where 0.25 was allowed and predicting no change gives 0.44. That supports a large change's direction, and not its size. The other quantities are unchecked. No measured shift was compared for B. No measured shift was compared for Ba.", "limits": "There is no silicon channel, gate metal or fixed charge, and the layer was put at the interface by hand. The potentials have no explicit long-range electrostatics. PET-MAD's energies favour large dipoles more than r²SCAN's do, so it probably exaggerates differences between layers. The slab's free faces can set its gap. The melt's height is fixed by an assumed volume for each oxide, which the added thickness mostly repeats.", "note": "This is one small glass. Its step scatters from glass to glass by 0.6 to 1.2 V, depending on the layer, so only the mean of many is a prediction. A state's shares are as the DFT code divides it among the atoms, and another division would give other shares.", "zero_of_the_shifts": "The blank only adds HfO₂ to HfO₂, which should shift nothing, yet its vacuum step lies 0.26 ± 0.05 V from that of the stack with no layer, for an unknown cause. So the zero of these shifts is unsure by about that much, and those from the blank were mostly more negative than the measured ones.", "threshold_shift_of_all_cells_V": {"mean": -0.662, "standard_error": 0.083, "cells": 128, "mean_from_the_stack_with_no_layer": -0.397}, "r2SCAN": {"vacuum_step_hafnia_less_silica_eV": -1.085, "slab_gap_eV": 4.583, "highest_filled_state_shares": {"O": 0.95, "Si": 0.0, "Hf": 0.05, "B": 0.0, "Ba": 0.0}, "lowest_empty_state_shares": {"O": 0.4, "Si": 0.0, "Hf": 0.6, "B": 0.0, "Ba": 0.0}, "threshold_shift_V": -0.839, "largest_force_left_eV_per_angstrom": 0.331, "dopants": {"B": {"effective_coordination_number": 2.8, "oxygen_bond_angstrom": 1.354, "share_of_its_oxygens_on_Si": 0.13, "share_of_its_oxygens_on_Hf": 0.73}, "Ba": {"effective_coordination_number": 4.92, "oxygen_bond_angstrom": 2.714, "share_of_its_oxygens_on_Si": 0.0, "share_of_its_oxygens_on_Hf": 0.91}}, "Si_O_Si_bridges": 46, "oxygens_on_one_Si": 4, "O_O_bonds": 0}, "structure_from_the_learned_potentials": {"cell_angstrom": [10.5, 10.5, 29.0], "elements": "O O O O O Si O Si O O O O Si O Si O Si O Si O O O O Si O Si Si Si O Si O O O Si O Si Si O Si Si O O Si O O Si O Si O O O O O O O Si Si O O O O Si O O O O O O Si O O Si O O O O Hf O Hf Hf Hf Hf O O O O O O O Hf O O O O O O Hf O Hf Hf O O O O O O Hf O O O O Hf O Hf O O O Hf O Hf O O O O Hf O O O O O Hf Hf Hf O O Hf Hf O O Hf O Hf Hf Hf O B O O O O Ba B B B O O B O Ba O O O B", "tags": "1110100010101001100111111110100100011111110100100011001110100000010000101121112222212122212111212212111121221121212122222211221222121111121121121111111111111111111", "positions_angstrom": [[3.916, 2.01, 10.113], [2.553, 7.547, 9.773], [5.972, 5.841, 11.635], [7.817, 4.798, 8.041], [0.034, 4.087, 12.233], [1.522, 1.25, 6.29], [5.402, 3.393, 7.784], [4.64, 0.647, 6.422], [6.509, 0.024, 13.0], [2.52, 8.545, 5.47], [4.27, 4.757, 9.792], [1.077, 5.396, 6.771], [4.353, 0.581, 9.468], [9.558, 6.74, 8.002], [8.636, 4.002, 6.885], [9.496, 0.964, 9.386], [2.192, 6.998, 11.238], [3.071, 0.876, 6.176], [10.462, 2.067, 8.644], [1.506, 10.399, 13.378], [0.712, 6.378, 11.239], [7.682, 6.794, 9.9], [4.19, 1.116, 12.572], [9.976, 5.383, 11.474], [10.109, 1.602, 11.9], [0.905, 9.228, 12.399], [5.171, 10.413, 12.159], [1.106, 8.886, 6.188], [8.639, 5.946, 12.2], [4.436, 5.568, 5.789], [0.708, 10.421, 5.728], [0.691, 2.852, 9.876], [4.964, 9.688, 5.788], [10.241, 6.297, 6.583], [1.336, 2.779, 5.685], [7.775, 9.497, 12.848], [4.573, 5.101, 11.336], [8.49, 10.124, 11.526], [3.679, 2.371, 11.694], [9.734, 0.376, 10.888], [2.161, 8.239, 12.244], [9.498, 4.943, 9.988], [2.011, 4.146, 6.317], [0.512, 9.867, 10.949], [1.316, 8.785, 7.814], [4.153, 4.334, 8.269], [2.131, 2.59, 12.034], [5.995, 3.208, 6.26], [0.04, 7.7, 5.805], [4.352, 5.691, 7.41], [10.201, 8.436, 13.058], [8.333, 9.445, 14.348], [7.597, 3.036, 6.154], [9.241, 5.176, 5.916], [3.015, 10.171, 9.427], [0.634, 2.787, 11.496], [7.358, 6.681, 11.502], [9.753, 3.099, 7.626], [7.172, 8.068, 12.299], [5.626, 4.54, 5.395], [3.855, 8.33, 7.709], [4.02, 8.399, 6.08], [4.667, 7.1, 5.343], [5.421, 1.825, 5.656], [1.115, 1.322, 7.836], [5.371, 10.405, 10.548], [2.792, 3.655, 7.67], [5.012, 0.698, 8.006], [2.661, 8.774, 8.732], [3.067, 4.83, 5.275], [4.542, 3.676, 12.1], [8.626, 5.834, 8.971], [3.782, 7.969, 17.889], [5.712, 0.327, 20.033], [2.222, 2.006, 23.723], [7.313, 2.312, 19.123], [2.192, 6.859, 18.208], [7.067, 10.249, 17.792], [7.471, 8.404, 23.296], [2.22, 5.818, 22.201], [0.471, 8.405, 23.299], [0.472, 3.154, 23.298], [7.472, 6.931, 21.908], [9.435, 2.957, 19.514], [0.47, 9.656, 21.714], [3.945, 0.166, 18.091], [0.472, 1.682, 21.909], [5.722, 7.259, 23.722], [0.472, 4.405, 21.716], [2.703, 4.03, 16.41], [9.219, 9.698, 23.67], [3.562, 5.199, 17.887], [8.606, 7.67, 16.572], [9.242, 5.54, 20.097], [9.22, 2.006, 23.722], [8.926, 0.628, 19.965], [3.972, 8.404, 23.3], [7.47, 1.681, 21.908], [4.024, 9.218, 19.515], [5.72, 5.817, 22.2], [4.259, 2.675, 18.457], [0.67, 0.475, 18.122], [5.825, 8.203, 19.559], [4.84, 7.359, 14.496], [2.221, 7.257, 23.725], [2.227, 5.579, 20.014], [5.72, 0.568, 22.198], [9.221, 7.257, 23.724], [5.724, 5.05, 19.972], [2.174, 8.254, 19.798], [3.969, 4.404, 21.717], [0.561, 9.465, 19.436], [7.47, 9.655, 21.713], [9.824, 8.265, 15.082], [3.969, 9.654, 21.715], [3.071, 10.286, 15.13], [2.218, 9.699, 23.673], [2.22, 0.569, 22.199], [0.471, 6.932, 21.909], [9.221, 0.569, 22.197], [5.721, 2.008, 23.723], [5.72, 4.449, 23.675], [7.763, 5.517, 17.994], [9.131, 8.452, 19.521], [7.471, 3.153, 23.299], [3.971, 1.682, 21.91], [2.118, 6.045, 16.07], [3.971, 6.93, 21.912], [7.469, 4.404, 21.715], [2.218, 4.448, 23.676], [7.59, 4.387, 19.557], [9.221, 5.818, 22.2], [7.314, 9.46, 19.593], [0.559, 8.093, 17.867], [2.222, 2.966, 20.065], [2.386, 1.527, 18.551], [3.865, 4.232, 19.64], [9.22, 4.447, 23.672], [2.256, 0.237, 20.112], [5.774, 1.217, 18.001], [5.721, 9.699, 23.672], [0.606, 4.194, 19.574], [9.343, 6.86, 18.227], [3.971, 3.153, 23.3], [4.487, 3.665, 15.529], [8.579, 1.877, 19.53], [3.325, 6.006, 11.818], [6.445, 2.659, 16.594], [0.393, 5.574, 18.117], [0.761, 9.646, 15.48], [5.808, 6.859, 16.859], [1.775, 10.078, 14.685], [3.458, 0.942, 15.722], [1.014, 5.588, 15.33], [0.052, 6.406, 14.899], [4.519, 8.964, 12.585], [5.291, 2.643, 15.902], [2.526, 1.817, 16.219], [10.27, 1.812, 16.048], [4.809, 1.275, 15.831], [1.073, 4.203, 15.163], [1.334, 3.23, 17.8], [4.672, 8.146, 13.567]]}, "structure_after_r2SCAN": {"cell_angstrom": [10.5, 10.5, 29.0], "elements": "O O O O O Si O Si O O O O Si O Si O Si O Si O O O O Si O Si Si Si O Si O O O Si O Si Si O Si Si O O Si O O Si O Si O O O O O O O Si Si O O O O Si O O O O O O Si O O Si O O O O Hf O Hf Hf Hf Hf O O O O O O O Hf O O O O O O Hf O Hf Hf O O O O O O Hf O O O O Hf O Hf O O O Hf O Hf O O O O Hf O O O O O Hf Hf Hf O O Hf Hf O O Hf O Hf Hf Hf O B O O O O Ba B B B O O B O Ba O O O B", "tags": "1110100010101001100111111110100100011111110100100011001110100000010000101121112222212122212111212212111121221121212122222211221222121111121121121111111111111111111", "positions_angstrom": [[3.895, 2.033, 10.098], [2.551, 7.602, 9.826], [5.983, 5.813, 11.606], [7.817, 4.798, 8.041], [0.011, 4.139, 12.224], [1.522, 1.25, 6.29], [5.402, 3.393, 7.784], [4.64, 0.647, 6.422], [6.578, 0.165, 12.84], [2.52, 8.545, 5.47], [4.249, 4.765, 9.789], [1.077, 5.396, 6.771], [4.315, 0.597, 9.455], [9.558, 6.74, 8.002], [8.636, 4.002, 6.885], [9.578, 0.916, 9.421], [2.2, 7.063, 11.3], [3.071, 0.876, 6.176], [10.462, 2.067, 8.644], [1.737, 10.522, 13.488], [0.703, 6.473, 11.312], [7.655, 6.792, 9.86], [4.187, 1.18, 12.561], [9.976, 5.459, 11.489], [10.109, 1.636, 11.909], [1.063, 9.34, 12.6], [5.163, 10.485, 12.155], [1.106, 8.886, 6.188], [8.64, 6.056, 12.19], [4.436, 5.568, 5.789], [0.708, 10.421, 5.728], [0.662, 2.896, 9.866], [4.964, 9.688, 5.788], [10.241, 6.297, 6.583], [1.336, 2.779, 5.685], [7.718, 9.493, 12.767], [4.561, 5.118, 11.331], [8.619, 10.018, 11.529], [3.658, 2.413, 11.678], [9.836, 0.354, 10.938], [2.233, 8.264, 12.347], [9.52, 4.997, 10.003], [2.011, 4.146, 6.317], [0.648, 9.912, 11.114], [1.316, 8.785, 7.814], [4.153, 4.334, 8.269], [2.114, 2.66, 12.017], [5.995, 3.208, 6.26], [0.04, 7.7, 5.805], [4.352, 5.691, 7.41], [10.39, 8.663, 13.41], [8.098, 9.302, 14.311], [7.597, 3.036, 6.154], [9.241, 5.176, 5.916], [2.972, 10.208, 9.369], [0.608, 2.833, 11.487], [7.327, 6.704, 11.458], [9.753, 3.099, 7.626], [7.051, 8.123, 12.162], [5.626, 4.54, 5.395], [3.855, 8.33, 7.709], [4.02, 8.399, 6.08], [4.667, 7.1, 5.343], [5.421, 1.825, 5.656], [1.115, 1.322, 7.836], [5.288, 10.376, 10.543], [2.792, 3.655, 7.67], [5.012, 0.698, 8.006], [2.661, 8.774, 8.732], [3.067, 4.83, 5.275], [4.531, 3.702, 12.1], [8.626, 5.834, 8.971], [3.788, 8.6, 18.215], [5.711, 0.953, 20.37], [2.214, 2.607, 24.064], [7.295, 2.97, 19.441], [2.19, 7.499, 18.53], [7.072, 10.904, 18.13], [7.464, 9.004, 23.637], [2.212, 6.418, 22.542], [0.464, 9.006, 23.64], [0.464, 3.754, 23.64], [7.464, 7.531, 22.249], [9.426, 3.597, 19.834], [0.463, 10.256, 22.055], [3.939, 0.79, 18.436], [0.464, 2.283, 22.25], [5.715, 7.86, 24.064], [0.464, 5.006, 22.057], [2.695, 4.655, 16.739], [9.212, 10.298, 24.011], [3.549, 5.83, 18.203], [8.56, 8.432, 16.953], [9.232, 6.176, 20.432], [9.213, 2.607, 24.063], [8.89, 1.282, 20.304], [3.964, 9.004, 23.641], [7.463, 2.282, 22.249], [4.022, 9.836, 19.853], [5.713, 6.418, 22.542], [4.266, 3.31, 18.814], [0.669, 1.123, 18.498], [5.833, 8.837, 19.88], [4.828, 7.552, 14.702], [2.213, 7.858, 24.066], [2.23, 6.207, 20.35], [5.713, 1.169, 22.539], [9.214, 7.858, 24.065], [5.719, 5.701, 20.316], [2.171, 8.867, 20.128], [3.962, 5.004, 22.058], [0.564, 10.087, 19.772], [7.463, 10.255, 22.054], [9.749, 8.801, 15.353], [3.962, 10.254, 22.056], [2.935, 10.944, 15.409], [2.211, 10.299, 24.014], [2.213, 1.169, 22.54], [0.464, 7.532, 22.25], [9.214, 1.17, 22.538], [5.714, 2.608, 24.064], [5.713, 5.05, 24.016], [7.763, 6.168, 18.318], [9.133, 9.09, 19.859], [7.464, 3.754, 23.64], [3.964, 2.282, 22.251], [2.051, 6.67, 16.398], [3.963, 7.531, 22.253], [7.461, 5.005, 22.056], [2.211, 5.049, 24.017], [7.586, 5.047, 19.888], [9.214, 6.419, 22.541], [7.314, 10.1, 19.93], [0.568, 8.755, 18.171], [2.219, 3.599, 20.419], [2.394, 2.162, 18.925], [3.865, 4.879, 19.972], [9.213, 5.048, 24.013], [2.266, 0.842, 20.453], [5.755, 1.846, 18.331], [5.714, 10.3, 24.013], [0.6, 4.837, 19.92], [9.342, 7.524, 18.538], [3.964, 3.754, 23.641], [4.435, 4.237, 15.829], [8.552, 2.531, 19.871], [3.328, 6.032, 11.815], [6.399, 3.23, 16.878], [0.389, 6.224, 18.474], [0.547, 10.422, 15.559], [5.855, 7.567, 17.146], [1.708, 10.62, 14.851], [3.368, 1.554, 16.049], [0.909, 6.16, 15.762], [-0.165, 6.91, 15.504], [4.538, 9.092, 12.743], [5.234, 3.209, 16.198], [2.485, 2.44, 16.604], [10.215, 2.521, 16.543], [4.732, 1.85, 16.13], [1.022, 4.792, 15.537], [1.341, 3.881, 18.162], [4.665, 8.296, 13.741]]}, "run_times": ["melt and quench of 2 cells with the learned potential PET-MAD, 64 runs (163 atoms): 2,264 to 5,945 s each on 4 vCPUs (AMD EPYC, Intel Xeon).", "r²SCAN relaxation, 128 runs (163 atoms): 100 to 1,123 s each on 16 vCPUs (AMD EPYC, Intel Xeon).", "HSE06 single point, 4 runs (163 atoms): 363 to 443 s each on 16 vCPUs (AMD EPYC)."]}